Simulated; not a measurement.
{"formula": "WMnRu2", "space_group": "Fm-3m", "property": "orbital make-up of the electronic states", "method": {"name": "r²SCAN, with Löwdin's projections of the states", "program": "our DFT code", "known_error": "In our tests on 61 crystals, our DFT code and VASP agreed within 0.05 eV on a centre and 1 point on a share nine times in ten, but another choice of orbitals often changes a share by 10 to 60% of itself, and typically moves a centre by 0.1 eV, or by 0.3 for an early metal's d and 0.7 for a metal's p."}, "notes": ["Our DFT code projects the states on free atoms' orbitals, made orthogonal by Löwdin's method, and our own script averages over energy, so counts and shares are approximate.", "A shell's centre is the mean energy of the middle 80% of its filled states, over all its element's atoms, and its marks are the means around their 10% and 90% points. Its count includes its share of the bonds, so a formally empty shell has one too.", "Energies are from the Fermi level, and states are counted down to −12 eV, or −17 for W 5d. A shell may have gaps between its marks, so its centre is a mean and needn't be a level. Weight in a distant band can pull a mark far out, and the centre too.", "Densities of states are of both spins, and are converged to about 5%, except beside narrow peaks and in dips. Those at the Fermi level are averaged over about 0.1 eV, so beside a steep edge they take in its tail.", "The rest of the states lies in shells that aren't named, such as most elements' outer s, or in no orbital, as between the atoms. Most metals' empty p shells aren't projected on, so their neighbours' counts and shares take in part of that weight.", "These states are calculated without spin–orbit coupling, which would split W 5d.", "The remaining notes are on the crystal's structure and ground state.", "r²SCAN can give a metal moments that are too large, or that the real one lacks, and can choose the wrong order."], "values": {"filled_shells": {"W 5d": {"electrons_per_atom": 4.7, "centre_eV": -3.67, "lower_mark_eV": -5.5, "upper_mark_eV": -1.3}, "Mn 3d": {"electrons_per_atom": 5.5, "centre_eV": -2.9, "lower_mark_eV": -5.0, "upper_mark_eV": -1.1}, "Ru 4d": {"electrons_per_atom": 7.4, "centre_eV": -3.14, "lower_mark_eV": -5.3, "upper_mark_eV": -1.0}}, "states_at_the_fermi_level_per_eV_per_atom": 0.24, "mean_states_per_eV_per_atom_in_ranges_from_the_fermi_level": {"−1.5 to 0 eV": 0.86, "−0.3 to 0 eV": 0.38, "0 to 0.3 eV": 0.2, "0 to 1.5 eV": 0.91}, "shares_at_the_fermi_level_percent": {"Ru 4d": 47, "W 5d": 19, "Mn 3d": 15, "the rest": 19}, "states_at_the_fermi_level_per_eV_per_atom_of_its_element": {"W 5d": 0.18, "Mn 3d": 0.15, "Ru 4d": 0.22}}, "structure": {"cell": {"a": 6.122}, "sites": [["W", "4a", 0, 0, 0], ["Mn", "4b", 0.5, 0.5, 0.5], ["Ru", "8c", 0.25, 0.25, 0.25]], "relaxed_in": "r²SCAN", "starting_structure": "a calculated one from the Alexandria database"}, "ground_state": {"method": "r²SCAN", "program": "our DFT code", "energy_above_hull_meV_per_atom": 0, "magnetic_order": "ferromagnetic"}, "notes_on_the_results": {"notes": ["Within 1.5 eV of the Fermi level the density of states, per eV and atom and averaged over about 0.1 eV, is highest (1.90) at −1.45 eV. Within 1.5 eV of the Fermi level it is lowest (0.20) at +0.20 eV."]}, "run_times": {"this_property": ["Our DFT code, r²SCAN single point with density of states (4 atoms, 10×10×10 k-mesh, 19×19×19 k-mesh for the density of states, spin-polarised): 46 s on 4 vCPUs (Intel Xeon)."]}}